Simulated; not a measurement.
{"material": "amorphous N₃₁H₂₆Si₂₃C₂₀ at 2.621 g/cm³", "family": "covalent amorphous films", "design": {"base": "C", "second": "H", "second_percent": 26, "third": "N", "third_percent": 31, "fourth": "Si", "fourth_percent": 23, "packing": 94}, "nominal_atomic_percent": {"C": 20.0, "H": 26.0, "N": 31.0, "Si": 23.0}, "method": "One cell of this glass, which learned potentials quenched from the melt and DFT then relaxed. One cell's values scatter about the glass's. Springs hindered gas molecules from forming while it was hot, and where there is Si they also hinder any O from bonding to C or H. The density is an input. So fast a quench leaves far more dangling bonds than a real film has, and the composition may really crystallise or unmix. VASP then calculated the cells in r²SCAN+rVV10 at one k-point, without spin. A cell counts as relaxed if no force is over 0.15 eV/Å. A learned potential proposes how the ions follow a strain or a field, and directions in which it slides are pinned. That can leave one cell's modulus a fifth too high. The moduli are Voigt's averages, an upper bound. Neighbours are counted within 0.4 Å of the sum of their covalent radii but not across four-membered rings, and their means are over the atoms other than hydrogen. The mean bond length averages each kind of bond's median, and leaves out bonds to hydrogen. The formation energy is from the elements' crystals and molecules, whose runs had their own cutoff and k-meshes, with no correction. The electrons' responses are plain r²SCAN's. The spectrum is of independent electrons on a finer mesh, with the empty bands raised by HSE06's shift. The index is at 633 nm, from ε∞ in a finite field, with that spectrum's dispersion. A defect's absorption can pull a cell's index below √ε∞.", "check_against_measurements": {"summary": "Against measurements on deposited films, at their measured densities, this method's mean error, and its root-mean-square error in a change, were: Young's modulus 15% high and 31% (9 cases, and 4 with no value); index 31% high and 76% (10 cases, and 7 with no value); dielectric constant κ 4% low and 23% (13 cases, and 1 with no value). Over amorphous materials of all sorts, they were 1% high and 2% for 50 bond lengths, and 1% high and 13% for 53 coordination numbers. The index did no better than predicting no change. No formation energy or thermal conductivity was compared.", "properties": {"Young's modulus": {"bar": "missed, with an error in a change of 31%, against a bar of 22% and 143% for predicting no change", "least_change_taken_as_resolved": "37%"}, "dielectric constant κ": {"bar": "missed, with an error in a change of 23%, against a bar of 15% and 40% for predicting no change", "least_change_taken_as_resolved": "27%"}, "mean bond length": {"bar": "missed, with an error in a change of 2.7% among films, against a bar of 2% and 22% for predicting no change", "least_change_taken_as_resolved": "4%"}, "mean coordination number": {"bar": "missed, with an error in a change of 13% (15% among films), against a bar of 10% and 69% for predicting no change", "least_change_taken_as_resolved": "17%"}}, "failed": {"refractive index": "an error in a change of 76%, against a bar of 3.5% and 18% for predicting no change"}}, "atoms_in_the_cell": {"C": 24, "H": 31, "N": 37, "Si": 28}, "density_g_per_cm3": 2.621, "youngs_modulus_gpa": 205.909, "mean_coordination": 3.472, "mean_bond_length_angstrom": 1.701, "formation_energy_ev_per_atom": -0.514, "pressure_gpa": 4.212, "static_dielectric_constant": 6.699, "refractive_index": 2.054, "bulk_modulus_gpa": 140.44, "shear_modulus_gpa": 81.994, "electronic_dielectric_constant": 4.053, "hse06_gap_between_levels_at_gamma_ev": 3.104, "failures": [], "structure_from_the_learned_potential": {"cubic_cell_side_angstrom": 10.096, "positions_angstrom": {"C": [[6.752, 8.148, 7.782], [9.617, 8.167, 1.596], [4.219, 0.143, 9.441], [5.53, 2.608, 8.043], [6.214, 2.417, 6.655], [4.489, 9.904, 8.036], [1.431, 6.174, 3.664], [7.543, 9.215, 7.067], [2.19, 6.752, 2.389], [6.498, 3.73, 5.978], [3.615, 6.574, 7.718], [3.135, 3.246, 7.906], [3.642, 1.5, 9.569], [9.941, 6.311, 3.614], [0.796, 8.546, 1.402], [2.036, 8.323, 2.274], [2.429, 9.113, 3.565], [2.822, 7.444, 8.722], [6.907, 3.421, 4.573], [2.301, 2.473, 3.074], [3.753, 0.881, 7.319], [6.542, 6.19, 5.623], [4.047, 2.106, 8.186], [6.336, 4.974, 6.449]], "H": [[3.494, 4.132, 8.398], [6.92, 10.039, 6.744], [2.834, 8.663, 1.613], [2.557, 8.407, 8.277], [7.309, 6.821, 6.067], [2.304, 1.35, 5.223], [8.269, 4.979, 5.883], [2.178, 3.07, 8.398], [7.178, 1.902, 6.771], [1.153, 3.168, 0.313], [4.317, 8.895, 7.715], [1.085, 8.859, 0.403], [6.126, 5.149, 7.499], [5.853, 7.928, 7.242], [4.061, 1.013, 6.288], [2.545, 1.379, 9.487], [1.6, 5.087, 3.616], [3.338, 5.567, 7.974], [6.494, 4.022, 3.769], [3.502, 7.647, 9.547], [4.471, 4.54, 5.314], [9.599, 5.904, 4.566], [4.289, 9.322, 5.237], [6.45, 8.454, 8.769], [7.316, 7.236, 7.896], [5.341, 3.679, 8.002], [3.359, 9.636, 3.326], [7.927, 8.807, 6.13], [2.687, 0.67, 7.339], [4.672, 6.675, 7.958], [5.56, 0.003, 7.948]], "N": [[1.34, 1.932, 2.723], [4.161, 4.469, 2.388], [8.716, 0.788, 9.298], [9.345, 1.795, 4.913], [1.603, 6.823, 9.23], [1.802, 2.092, 5.695], [8.881, 0.884, 2.174], [4.899, 1.861, 3.357], [3.987, 2.116, 0.75], [6.54, 1.588, 0.806], [7.094, 0.476, 4.365], [0.378, 2.479, 0.349], [9.943, 5.362, 0.795], [5.157, 8.796, 5.221], [5.454, 9.559, 2.529], [9.111, 4.48, 5.633], [8.108, 3.523, 9.474], [9.546, 9.191, 4.364], [1.528, 4.805, 6.327], [4.913, 6.526, 3.762], [3.463, 6.743, 6.233], [10.028, 2.734, 7.578], [5.617, 4.307, 0.208], [4.582, 9.709, 0.428], [9.386, 8.214, 8.838], [5.163, 6.895, 1.185], [0.735, 7.424, 6.47], [0.199, 0.021, 6.895], [7.359, 7.885, 3.602], [2.553, 4.536, 0.308], [9.584, 5.501, 8.138], [7.242, 8.967, 0.585], [3.817, 3.812, 5.065], [2.047, 9.216, 4.777], [9.328, 3.574, 2.853], [7.366, 5.492, 2.384], [7.642, 6.324, 9.975]], "Si": [[0.282, 1.628, 6.294], [0.004, 4.383, 6.98], [6.646, 6.324, 3.741], [9.141, 5.198, 2.329], [7.852, 0.499, 0.745], [3.926, 3.249, 3.497], [6.404, 5.692, 0.89], [1.566, 5.821, 0.595], [0.575, 8.941, 5.652], [8.736, 0.539, 3.93], [0.299, 7.031, 8.139], [8.796, 5.106, 9.592], [6.086, 1.811, 4.656], [3.981, 3.867, 0.779], [2.618, 3.494, 6.207], [9.016, 9.686, 8.056], [1.865, 6.344, 5.625], [9.893, 2.239, 1.928], [6.476, 2.91, 9.723], [4.873, 7.122, 5.353], [9.085, 7.913, 3.33], [5.089, 1.051, 1.727], [3.998, 6.201, 2.401], [6.255, 9.167, 3.953], [5.65, 8.566, 1.171], [8.736, 3.323, 4.463], [9.372, 2.369, 9.135], [8.475, 7.848, 0.175]]}}, "structure_relaxed_by_dft": {"cubic_cell_side_angstrom": 10.096, "positions_angstrom": {"C": [[6.723, 8.148, 7.786], [9.635, 8.188, 1.582], [4.203, 0.139, 9.446], [5.535, 2.604, 8.047], [6.22, 2.42, 6.658], [4.478, 9.899, 8.045], [1.439, 6.156, 3.647], [7.518, 9.218, 7.075], [2.189, 6.746, 2.372], [6.493, 3.732, 5.981], [3.632, 6.602, 7.734], [3.145, 3.253, 7.914], [3.638, 1.501, 9.574], [9.956, 6.314, 3.618], [0.817, 8.555, 1.38], [2.059, 8.314, 2.262], [2.401, 9.16, 3.515], [2.815, 7.446, 8.739], [6.898, 3.414, 4.576], [2.304, 2.463, 3.102], [3.756, 0.882, 7.316], [6.562, 6.197, 5.629], [4.048, 2.102, 8.192], [6.334, 4.982, 6.45]], "H": [[3.517, 4.138, 8.405], [6.893, 10.048, 6.758], [2.868, 8.633, 1.597], [2.547, 8.423, 8.319], [7.35, 6.813, 6.063], [2.322, 1.331, 5.267], [8.223, 4.912, 5.92], [2.176, 3.091, 8.392], [7.193, 1.904, 6.752], [1.177, 3.173, 0.311], [4.31, 8.885, 7.73], [1.122, 8.838, 0.372], [6.087, 5.151, 7.498], [5.839, 7.931, 7.212], [4.097, 1.014, 6.292], [2.539, 1.376, 9.49], [1.61, 5.064, 3.598], [3.387, 5.585, 7.999], [6.504, 4.023, 3.767], [3.481, 7.635, 9.584], [4.569, 4.419, 5.4], [9.594, 5.902, 4.563], [4.293, 9.335, 5.211], [6.39, 8.454, 8.768], [7.286, 7.232, 7.908], [5.348, 3.677, 8.003], [3.225, 9.835, 3.253], [7.897, 8.798, 6.136], [2.688, 0.669, 7.31], [4.691, 6.727, 7.967], [5.55, 0.006, 7.962]], "N": [[1.342, 1.929, 2.737], [4.168, 4.466, 2.381], [8.722, 0.784, 9.292], [9.352, 1.8, 4.907], [1.602, 6.782, 9.207], [1.806, 2.091, 5.701], [8.882, 0.891, 2.169], [4.889, 1.851, 3.356], [3.979, 2.105, 0.762], [6.548, 1.59, 0.806], [7.101, 0.481, 4.356], [0.388, 2.483, 0.347], [9.927, 5.372, 0.791], [5.162, 8.803, 5.219], [5.456, 9.55, 2.529], [9.094, 4.479, 5.628], [8.11, 3.514, 9.476], [9.542, 9.201, 4.367], [1.522, 4.802, 6.328], [4.916, 6.515, 3.774], [3.457, 6.766, 6.249], [10.021, 2.737, 7.571], [5.61, 4.301, 0.206], [4.569, 9.709, 0.434], [9.384, 8.208, 8.826], [5.164, 6.89, 1.179], [0.73, 7.417, 6.462], [0.197, 0.016, 6.892], [7.373, 7.887, 3.595], [2.511, 4.485, 0.328], [9.559, 5.498, 8.129], [7.242, 8.967, 0.579], [3.819, 3.817, 5.068], [2.015, 9.206, 4.732], [9.332, 3.579, 2.85], [7.369, 5.495, 2.378], [7.636, 6.325, 9.971]], "Si": [[0.279, 1.625, 6.292], [10.089, 4.386, 6.973], [6.657, 6.325, 3.748], [9.145, 5.208, 2.333], [7.861, 0.499, 0.74], [3.949, 3.26, 3.501], [6.403, 5.687, 0.886], [1.556, 5.806, 0.589], [0.577, 8.93, 5.646], [8.741, 0.547, 3.923], [0.297, 7.018, 8.124], [8.784, 5.106, 9.587], [6.078, 1.802, 4.666], [3.968, 3.858, 0.775], [2.62, 3.499, 6.212], [9.012, 9.683, 8.048], [1.869, 6.341, 5.618], [9.898, 2.246, 1.924], [6.48, 2.905, 9.722], [4.876, 7.123, 5.363], [9.104, 7.913, 3.324], [5.099, 1.042, 1.729], [4.006, 6.203, 2.404], [6.267, 9.165, 3.954], [5.656, 8.56, 1.17], [8.731, 3.323, 4.455], [9.381, 2.365, 9.134], [8.483, 7.849, 0.175]]}}, "run_times": ["melt and quenches on learned NEPs in LAMMPS, and an anneal on PET-MAD-S 1.6, 6 runs (120 to 123 atoms): 3,687 to 3,869 s each on 4 vCPUs (Intel Xeon).", "r²SCAN+rVV10 relaxation in VASP, 6 runs (120 to 123 atoms): 430 to 2,355 s each on 16 vCPUs (AMD EPYC).", "r²SCAN response to a field in VASP, 3 runs (120 to 123 atoms): 1,061 to 2,220 s each on 16 vCPUs (AMD EPYC).", "r²SCAN+rVV10 force constants in VASP, 3 runs (120 to 123 atoms): 495 to 934 s each on 16 vCPUs (AMD EPYC, Intel Xeon).", "r²SCAN+rVV10 elastic constants in VASP, 6 runs (120 to 123 atoms): 434 to 1,761 s each on 16 vCPUs (AMD EPYC, Intel Xeon).", "HSE06 levels in VASP, 4 runs (120 to 123 atoms): 97 to 951 s each on 16 vCPUs (AMD EPYC).", "r²SCAN optical spectrum in VASP, 4 runs (120 to 123 atoms): 166 to 565 s each on 16 vCPUs (AMD EPYC, Intel Xeon).", "r²SCAN response to a field in VASP, with no result: 125 s on 16 vCPUs (AMD EPYC)."]}